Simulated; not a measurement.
{"formula": "FeAl3", "space_group": "P4_2/mnm", "property": "orbital make-up of the electronic states", "method": {"name": "r²SCAN, with Löwdin's projections of the states", "program": "our DFT code", "known_error": "In our tests on 61 crystals, our DFT code and VASP agreed within 0.05 eV on a centre and 1 point on a share nine times in ten, but another choice of orbitals often changes a share by 10 to 60% of itself, and typically moves a centre by 0.1 eV, or by 0.3 for an early metal's d and 0.7 for a metal's p."}, "notes": ["Our DFT code projects the states on free atoms' orbitals, made orthogonal by Löwdin's method, and our own script averages over energy, so counts and shares are approximate.", "A shell's centre is the mean energy of the middle 80% of its filled states, over all its element's atoms, and its marks are the means around their 10% and 90% points. Its count includes its share of the bonds, so a formally empty shell has one too.", "Energies are from the valence-band top, and states are counted down to −12 eV, or −17 for Al 3p. A shell may have gaps between its marks, so its centre is a mean and needn't be a level. Weight in a distant band can pull a mark far out, and the centre too.", "The shares of the highest filled and the lowest empty state are means over any states that are degenerate with them. Those within 0.3 eV can differ, since a flatter band nearby can outweigh that state.", "The rest of the states lies in shells that aren't named, such as most elements' outer s, or in no orbital, as between the atoms. Most metals' empty p shells aren't projected on, so their neighbours' counts and shares take in part of that weight.", "The remaining notes are on the crystal's structure and ground state.", "r²SCAN puts the magnetic metals Cr, Fe and Co too low in energy beside many of their compounds, so one that has been made can seem unstable, most of all where that element is among its competing phases.", "In an intermetallic compound, boride, carbide or silicide of a transition metal, the gap in r²SCAN can be too wide as well as too narrow."], "values": {"filled_shells": {"Fe 3d": {"electrons_per_atom": 7.2, "centre_eV": -1.62, "lower_mark_eV": -3.4, "upper_mark_eV": -0.6}, "Al 3p": {"electrons_per_atom": 2.1, "centre_eV": -3.66, "lower_mark_eV": -7.8, "upper_mark_eV": -1.0}}, "shares_within_0.3_eV_of_the_valence_band_top_percent": {"Fe 3d": 51, "Al 3p": 34, "the rest": 15}, "shares_within_0.3_eV_of_the_conduction_band_bottom_percent": {"Fe 3d": 62, "Al 3p": 32, "the rest": 5}, "shares_of_the_highest_filled_state_percent": {"Al 3p": 42, "Fe 3d": 39, "the rest": 19}, "shares_of_the_lowest_empty_state_percent": {"Fe 3d": 54, "Al 3p": 40, "the rest": 6}}, "structure": {"cell": {"a": 6.239, "c": 6.266}, "sites": [["Fe", "4f", 0.1545, 0.1545, 0], ["Al", "4c", 0, 0.5, 0], ["Al", "8j", 0.344, 0.344, 0.2628]], "relaxed_in": "r²SCAN", "starting_structure": "a calculated one from the Alexandria database"}, "ground_state": {"method": "r²SCAN", "program": "our DFT code", "energy_above_hull_meV_per_atom": 19, "magnetic_order": "none"}, "run_times": {"this_property": ["Our DFT code, r²SCAN single point with density of states (16 atoms, 5×5×5 k-mesh, 9×9×9 k-mesh for the density of states): 15 s on 16 vCPUs (AMD EPYC)."]}}